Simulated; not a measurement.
{"formula": "Sc5TiCu6", "space_group": "Immm", "property": "vacancy", "of": {"defect": "Sc vacancy", "site": ["Sc", "4j", 0.5, 0, 0.1621], "charge": 0}, "method": {"name": "r²SCAN supercell, relaxed in a fixed cell", "program": "dft", "known_error": "In 25 pure metals the vacancy's energy was 0.3 eV from the measured one on average and up to 1.1 eV off; no alloy or metallic compound was checked, and of magnetic compounds only two oxides, whose O vacancies were 0.3 and 0.9 eV too high."}, "notes": ["It is in a supercell of 60 atoms that repeats every 10.1 Å.", "In the compound the chemical potential of Sc is at most its element's, and wherever it is lower, the vacancy costs less by as much.", "An element's sites are numbered in the order in which the structure lists them."], "structure": {"cell": {"a": 4.53, "b": 6.439, "c": 13.563}, "sites": [["Sc", "2a", 0, 0, 0], ["Sc", "4i", 0, 0, 0.3258], ["Sc", "4j", 0.5, 0, 0.1621], ["Ti", "2d", 0.5, 0, 0.5], ["Cu", "4h", 0, 0.2153, 0.5], ["Cu", "8l", 0, 0.2724, 0.1583]], "relaxed_in": "r²SCAN", "starting_structure": "a calculated one from the Alexandria database"}, "values": {"formation_energy_with_its_atom_put_in_its_element_eV": 1.65, "the_same_with_no_atom_moved_eV": 2.55, "element_as": "hcp Sc (space group P6_3/mmc, ferromagnetic in r²SCAN, unlike the real metal; the moments lower that metal by about 40 meV per Sc atom)", "change_of_net_moment_muB": 0.0}, "ground_state": {"method": "r²SCAN", "program": "dft", "energy_above_hull_meV_per_atom": 25, "magnetic_order": "none"}, "notes_on_the_results": {"notes": ["Of the sites that DFT relaxed, the cheapest is Sc3.", "Relaxing moves the nearest atoms: 8 Cu by 0.19 to 0.36 Å outwards; 6 Sc by 0.31 to 0.42 Å inwards. The distances that shorten by 0.4 Å or more, to under 3.6 Å, are 2 Cu–Cu from 3.51 to 3.00 Å.", "One Cu lies 6.9 Å away, about as far as the supercell reaches, yet its bond to one Sc, which is 6.4 Å from the defect, goes from 2.86 to 3.04 Å. So the distortion may be that of the defect and its copies together, and a lone one's may differ. A learned potential (PET-OMat) gave DFT its first guesses, and found no other low minimum by pushing the atoms around this vacancy. From the undistorted crystal, DFT reached the same energy. Also relaxed: Sc1 from a pushed guess, 0.41 eV higher (its largest move is Cu's 3.01 Å and its shortest new contact is Cu–Cu at 2.64 Å); Sc1 from its first guess, 0.58 eV higher (its largest move is Sc's 0.34 Å); Sc2, 0.86 eV higher (its largest move is Sc's 0.24 Å). That comparison is only on the relaxation's coarser k-points."]}, "run_times": {"this_property": ["The learned potential PET-OMat, relaxations of a supercell with a vacancy (59 atoms, 3 defect positions): 53 s on 16 vCPUs (AMD EPYC).", "r²SCAN relaxation in a fixed cell, 8 runs (18 k-points): from 28 s (59 atoms, 5 steps) to 3.7 min (59 atoms, 7 steps) on 16 vCPUs (Intel Xeon), summing to 15 min.", "r²SCAN single point, 19 runs: from 21 s (12 atoms, 720 k-points) to 6.4 min (59 atoms, 18 k-points, spin-polarised) on 16 vCPUs (Intel Xeon), summing to 56 min.", "r²SCAN single point (12 atoms, 90 k-points): 26 s on 4 vCPUs (Intel Xeon).", "Together these used 19 vCPU-hours.", "Its runs, timed or not, include those on the perfect crystal, but not any shared ones behind its element's energy."]}}